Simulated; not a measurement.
{"formula": "DyCr2Ge2", "space_group": "I4/mmm", "property": "magnetic moments under pressure", "method": {"name": "r²SCAN, from cells of slightly less and more volume with the shape and atoms relaxed, at 0 K", "program": "our DFT code", "known_error": "In our tests of r²SCAN on three strongly magnetic metals, the net moment's fall with pressure was within 12% of the measured one in two of them, but three times too small in YFe₂, and in 29 crystals whose d ln m/d ln V was 1 or more, another meta-GGA found no magnetic order in half, and typically differed by a factor of two in the rest; none of those tests used our PAW files with 4f in the core."}, "notes": ["r²SCAN can give V, Cr or Mn moments that are too large, or that the real metal lacks, and may then make it far too soft. In one test, on ten metals in which a third or more of the atoms were of those elements and had at least 1 μB, three bulk moduli were 24 to 43% below the measured ones, and the rest within 18%.", "The remaining notes are on the crystal's structure and ground state.", "Dy is calculated as trivalent, with its 4f electrons held in the core, so their moment and levels are left out. Its PAW file is pslibrary's, regenerated with an added f projector that was set by agreement with VASP.", "r²SCAN can give a metal moments that are too large, or that the real one lacks, and can choose the wrong order.", "r²SCAN's large moments on Cr made several metals' volumes over 5% too large in our tests."], "values": {"log_moment_slope_with_log_volume": 0.82, "hydrostatic_bulk_modulus_GPa": 94.6}, "structure": {"cell": {"a": 4.034, "c": 11.024}, "sites": [["Dy", "2a", 0, 0, 0], ["Cr", "4d", 0, 0.5, 0.25], ["Ge", "4e", 0, 0, 0.3882]], "relaxed_in": "r²SCAN", "starting_structure": "a calculated one from the Materials Project"}, "ground_state": {"method": "r²SCAN", "program": "our DFT code", "energy_above_hull_meV_per_atom": 0, "magnetic_order_without_4f_moments": "antiferromagnetic"}, "notes_on_the_results": {"notes": ["With 2% less and more volume (steps of 0.02 in ln V), and the shape and atoms relaxed, in the same magnetic order, the pressure changes by +1.97 and −1.81 GPa, which is a bulk modulus of 94.6 GPa. Each 1% of volume changes a by 0.37% and c by 0.25%.", "The integral of the spin density's size, which is 1.49 μB per atom, changes by −1.67% when squeezed and by +1.59% when stretched, so d ln m/d ln V is 0.82."]}, "run_times": {"this_property": ["Our DFT code, r²SCAN relaxation in a fixed cell, 5 runs (5 atoms, 972 k-points, spin-polarised): from 12 s (1 step) to 18 s (3 steps) on 16 vCPUs (AMD EPYC), summing to 74 s."]}}